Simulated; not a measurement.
{"formula": "C18H10Cl2O2S2", "space_group": "P-1", "property": "band gap", "method": {"name": "HSE06, without phonons or spin–orbit coupling, but for the values that name the coupling", "program": "dft", "known_error": ""}, "notes": ["HSE06's band edges were sought on its k-mesh, at points where the ground state's bands lie at or near their edges, and where its own levels pointed to a narrower gap. So a place that symmetry doesn't fix is usually taken from those bands, and is only rough.", "Coordinates of k are in the reciprocal axes of the conventional cell."], "values": {"band_gap_eV": 1.99, "gap_type": "indirect, but nearly direct", "valence_top_at": "near k = (0.07, 0.11, −0.22)", "conduction_bottom_at": "zone-boundary point k = (0, 0.5, 0)", "least_direct_gap_eV": 2.01, "least_direct_gap_at": "zone-boundary point k = (0, 0.5, 0)", "band_gap_with_spin_orbit_eV": 1.99}, "measured": ["Measured: optical gap 2.08 eV (295 K, optical spectroscopy)."], "structure": {"cell": {"a": 3.798, "b": 8.729, "c": 11.168, "alpha": 95.39, "beta": 91.88, "gamma": 90.37}, "sites": [["C", "2i", 0.0189, 0.1292, 0.2558], ["C", "2i", 0.0512, 0.9855, 0.3176], ["C", "2i", 0.0766, 0.5948, 0.8589], ["C", "2i", 0.0906, 0.4072, 0.2533], ["C", "2i", 0.1403, 0.2724, 0.3105], ["C", "2i", 0.1407, 0.8737, 0.8586], ["C", "2i", 0.1843, 0.7378, 0.9131], ["C", "2i", 0.3315, 0.3024, 0.4258], ["C", "2i", 0.411, 0.4699, 0.4495], ["H", "2i", 0.0632, 0.1124, 0.7384], ["H", "2i", 0.0845, 0.0026, 0.5973], ["H", "2i", 0.1223, 0.4909, 0.9026], ["H", "2i", 0.2353, 0.9815, 0.9046], ["H", "2i", 0.3247, 0.9605, 0.341], ["O", "2i", 0.4273, 0.2102, 0.4962], ["S", "2i", 0.2575, 0.576, 0.3352], ["Cl", "2i", 0.3783, 0.7472, 0.0567]], "relaxed_in": "r²SCAN+rVV10", "starting_structure": "a measured one from the Crystallography Open Database"}, "ground_state": {"method": "r²SCAN+rVV10", "program": "dft", "energy_above_hull_meV_per_atom": 218, "band_gap_eV": 1.41, "magnetic_order": "none"}, "notes_on_the_results": {"notes": ["Spin–orbit coupling doesn't change the gap in r²SCAN on this structure, and so is taken not to change HSE06's."]}, "run_times": {"this_property": ["HSE06 single point with band energies (34 atoms, 48 k-points, bands at 5 k-points): 26 s on 32 vCPUs (AMD EPYC).", "r²SCAN single point, 2 runs (34 atoms): 5 s (24 k-points) and 14 s (120 k-points) on 16 vCPUs (AMD EPYC).", "r²SCAN single point with band energies, 3 runs (34 atoms, 24 k-points): from 7 s (bands at 15 k-points) to 11 s (bands at 131 k-points) on 16 vCPUs (AMD EPYC), summing to 28 s.", "r²SCAN+SOC single point with band energies (34 atoms, 24 k-points, with a search for the band edges over many further k-points): 15 s on 16 vCPUs (AMD EPYC).", "Together these used 30 vCPU-minutes.", "Of these, the runs added for a study of the band edges with spin–orbit coupling (methods run: r²SCAN, r²SCAN+SOC) used 17 vCPU-minutes.", "A calculation may also rest on runs that weren't added for it."]}}